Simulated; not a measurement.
{"title": "Ru dissolved in Ni₃Si", "series": ["Guests in Ni₃Si, between the sites", "Guests in Ni₃Si, on the Ni site", "Guests in Ni₃Si, on the Si site", "Ru in silicides, between the sites", "Ru in silicides, on a metal's site", "Ru in silicides, on a non-metal's site"], "method": "Plane-wave PAW DFT in our DFT code, in a neutral periodic cell of the ideal crystal, of fixed size, at 0 K, with no zero-point energy or spin–orbit coupling. The learned potential PET-MAD-S 1.6 proposed starting structures, and gives none of the values. r²SCAN relaxed them with quicker settings: a 2×2×2 k-mesh, a smearing of 0.2 eV, coarser grids, larger cores for a host's late metals, and plane waves that fade out around 390 eV. r²SCAN's energies are single points at those structures, on a 7×7×7 mesh (interpolated from a coarser one) with that cutoff at 510 eV and a search for lower electronic and magnetic states, and are extrapolated from a smearing of 0.1 eV to none. PBEsol, RPBE and optB86b-vdW gave single points on the coarse mesh, with spin only where r²SCAN has moments and with those structures stretched to each one's own lattice, and take r²SCAN's correction for the mesh.", "definitions": "A solution energy is that of putting one guest atom in the crystal, and is positive where that costs energy. The guest comes from hexagonal close-packed Ru. A removed host atom goes to a reservoir at either of two limits. Each is where the host meets that pure element (face-centred cubic Ni; diamond-cubic Si) or, if that comes first, where the other element's vacancies cost nothing. Each method has its own limits, which are named as in r²SCAN. These are outer bounds, which ignore antisites, the host's other compounds and any that the guest would form. A relaxation volume is by how much the defect would swell a free crystal, from the cell's pressure. The strain energy is roughly what that swelling would take off the solution energy, and hasn't been taken off. A route's highest saddle includes the making of any vacancy, and so is its activation energy in equilibrium, along its easiest direction. Routes and sites that aren't listed aren't compared, and may be lower.", "known_errors": "These solution energies haven't been checked against measurements. Interstitials' barriers in compounds haven't been checked against measurements. In compounds, activation energies were on average 51% off the measured ones, and 9 of 10 were too high. That misses our mark for the values. In tests, a final mesh 1.6 times as dense moved 9 solution energies by 0.03 eV on average (0.9% of their size, and 0.06 eV at most). Cells of twice the size moved 15 solution energies by 0.05 eV on average (1.4% of their size, and 0.19 eV at most). VASP in our DFT code's place moved 9 solution energies by 0.01 eV on average (0.3% of their size, and 0.03 eV at most).", "doubts": ["Some of these results are doubtful; see the notes after them."], "host": {"name": "Ni₃Si", "structure": "Cu₃Au type", "space_group": "Pm-3m (221)", "r²SCAN lattice constants, Å": [3.464, 3.464, 3.464], "r²SCAN bulk modulus, GPa": 240, "supercell": "108 sites, at least 10.39 Å from their images", "formation energy, eV per atom": {"r²SCAN": -0.43, "PBEsol": -0.53, "RPBE": -0.43, "optB86b-vdW": -0.45}, "r²SCAN mean Bader charges, e": {"Ni": -0.16, "Si": 0.47}, "r²SCAN chemical potentials, in eV from the pure elements'": {"Ni-rich": {"Ni": 0.0, "Si": -1.74}, "Si-rich": {"Ni": -0.58, "Si": 0.0}}}, "sites": {"on the Ni site": {"solution energy, eV": {"against pure Ni": {"r²SCAN": 0.83, "PBEsol": 0.99, "RPBE": 0.78, "optB86b-vdW": 0.91}, "Ni-rich": {"r²SCAN": 0.83, "PBEsol": 0.99, "RPBE": 0.78, "optB86b-vdW": 0.91}, "Si-rich": {"r²SCAN": 0.25, "PBEsol": 0.28, "RPBE": 0.21, "optB86b-vdW": 0.31}}, "agreement": "r²SCAN, PBEsol, RPBE and optB86b-vdW put its value against pure Ni from 0.78 to 0.99 eV, a spread of 25% of r²SCAN's value.", "in r²SCAN": {"guest's nearest atoms' distances, Å": {"Si": [2.47, 2.47, 2.47, 2.47], "Ni": [2.51, 2.51, 2.51, 2.51, 2.51, 2.51, 2.51, 2.51]}, "guest's Bader charge, e": -0.51, "guest's Bader volume, Å³": 14.2, "guest's moment, μB": 0.1, "relaxation volume, Å³": 5.0, "those distances in the perfect crystal, Å": {"Si": [2.45, 2.45, 2.45, 2.45], "Ni": [2.45, 2.45, 2.45, 2.45, 2.45, 2.45, 2.45, 2.45]}, "guest's distance from the site, Å": 0.0, "largest move of a host atom, Å": 0.07, "strain energy of the fixed cell, eV": 0.02, "atoms around the guest (x y z from it, Å)": "Si -1.74 -1.74 0.00; Si 1.74 -1.74 0.00; Si 1.74 1.74 0.00; Si -1.74 1.75 0.00; Ni 0.00 -1.75 -1.80; Ni 0.00 -1.75 1.80; Ni -1.75 0.00 -1.80; Ni 1.76 0.00 -1.80; Ni 0.00 1.76 1.80; Ni -1.75 0.00 1.80; Ni 0.00 1.76 -1.80; Ni 1.76 0.00 1.80; Ni 0.00 -3.44 0.00; Ni -3.44 0.00 0.00; Ni 3.44 0.00 0.00; Ni 0.00 3.44 0.00; Ni 0.00 0.00 -3.50; Ni 0.00 0.00 3.50"}}, "on the Si site": {"solution energy, eV": {"against pure Si": {"r²SCAN": 3.09, "PBEsol": 3.48, "RPBE": 2.99, "optB86b-vdW": 3.13}, "Ni-rich": {"r²SCAN": 1.35, "PBEsol": 1.37, "RPBE": 1.28, "optB86b-vdW": 1.32}, "Si-rich": {"r²SCAN": 3.09, "PBEsol": 3.48, "RPBE": 2.99, "optB86b-vdW": 3.13}}, "agreement": "r²SCAN, PBEsol, RPBE and optB86b-vdW put its value against pure Si from 2.99 to 3.48 eV, a spread of 16% of r²SCAN's value.", "in r²SCAN": {"guest's nearest atoms' distances, Å": {"Ni": [2.49, 2.49, 2.49, 2.49, 2.49, 2.49, 2.49, 2.49, 2.49, 2.49, 2.49, 2.49]}, "guest's Bader charge, e": 0.02, "guest's Bader volume, Å³": 13.3, "guest's moment, μB": 1.45, "relaxation volume, Å³": 5.2, "those distances in the perfect crystal, Å": {"Ni": [2.45, 2.45, 2.45, 2.45, 2.45, 2.45, 2.45, 2.45, 2.45, 2.45, 2.45, 2.45]}, "guest's distance from the site, Å": 0.0, "largest move of a host atom, Å": 0.04, "strain energy of the fixed cell, eV": 0.02, "atoms around the guest (x y z from it, Å)": "Ni 1.76 1.76 0.00; Ni 0.00 1.76 1.76; Ni -1.76 1.76 0.00; Ni 0.00 1.76 -1.76; Ni 1.76 -1.76 0.00; Ni 1.76 0.00 -1.76; Ni -1.76 0.00 -1.76; Ni 1.76 0.00 1.76; Ni -1.76 0.00 1.76; Ni -1.76 -1.76 0.00; Ni 0.00 -1.76 -1.76; Ni 0.00 -1.76 1.76; Si 0.00 0.00 3.46; Si 3.46 0.00 0.00; Si 0.00 0.00 -3.46; Si 0.00 -3.46 0.00; Si -3.46 0.00 0.00; Si 0.00 3.46 0.00"}}, "added, as an interstitial": {"solution energy, eV": {"r²SCAN": 4.43, "PBEsol": 4.47, "RPBE": 3.84, "optB86b-vdW": 4.09}, "agreement": "r²SCAN, PBEsol, RPBE and optB86b-vdW put it from 3.84 to 4.47 eV, a spread of 14% of r²SCAN's value.", "in r²SCAN": {"form": "The guest is on a site of Ni, 0.07 Å from its centre. Empty or shared site: Ni (2.4 Å from the guest). An atom of Ni (2.6 Å from the guest) lies off the sites, 2.04 Å from an atom of Ni. An atom of Ni (2.6 Å from the guest) lies off the sites, 2.04 Å from an atom of Ni.", "guest's nearest atoms' distances, Å": {"Si": [2.5, 2.5, 2.51, 2.51], "Ni": [2.54, 2.54, 2.55, 2.55, 2.55, 2.56, 2.56, 2.62, 2.62]}, "guest's Bader charge, e": -0.31, "guest's Bader volume, Å³": 14.1, "guest's moment, μB": 0.15, "relaxation volume, Å³": 23.0, "atoms around the guest (x y z from it, Å)": "Si 1.74 -0.07 1.80; Si -1.74 -0.07 1.80; Si 1.84 -0.30 -1.69; Si -1.84 -0.30 -1.69; Ni 0.00 1.75 1.85; Ni 0.00 -1.88 -1.71; Ni 0.00 -1.82 1.78; Ni -1.75 -1.85 0.06; Ni 1.75 -1.85 0.06; Ni 1.85 1.74 0.32; Ni -1.85 1.74 0.32; Ni 1.02 1.70 -1.72; Ni -1.02 1.70 -1.72; Ni 0.00 0.00 -3.35; Ni 0.00 3.37 -0.03; Ni 3.47 -0.07 0.06; Ni -3.47 -0.07 0.06; Ni 0.00 -0.05 3.48", "strain energy of the fixed cell, eV": 0.35}}}, "compared": {"Ni-rich": {"lowest of these sites": {"r²SCAN": "Ni site", "PBEsol": "Ni site", "RPBE": "Ni site", "optB86b-vdW": "Ni site"}, "each route's highest saddle over the guest on its lowest site, eV": {"as an interstitial": {"r²SCAN": 4.81, "PBEsol": 4.66, "RPBE": 4.01, "optB86b-vdW": 4.21}, "by Ni vacancies": {"r²SCAN": 2.66, "PBEsol": 2.82, "RPBE": 2.36, "optB86b-vdW": 2.56}}, "lowest of these routes": {"r²SCAN": "by Ni vacancies", "PBEsol": "by Ni vacancies", "RPBE": "by Ni vacancies", "optB86b-vdW": "by Ni vacancies"}}, "Si-rich": {"lowest of these sites": {"r²SCAN": "Ni site", "PBEsol": "Ni site", "RPBE": "Ni site", "optB86b-vdW": "Ni site"}, "each route's highest saddle over the guest on its lowest site, eV": {"as an interstitial": {"r²SCAN": 5.39, "PBEsol": 5.36, "RPBE": 4.58, "optB86b-vdW": 4.81}, "by Ni vacancies": {"r²SCAN": 2.08, "PBEsol": 2.11, "RPBE": 1.79, "optB86b-vdW": 1.95}}, "lowest of these routes": {"r²SCAN": "by Ni vacancies", "PBEsol": "by Ni vacancies", "RPBE": "by Ni vacancies", "optB86b-vdW": "by Ni vacancies"}}}, "notes_on_the_results": {"doubts": ["The route as an interstitial has doubts, which its own record lists.", "The route by Ni vacancies has doubts, which its own record lists."]}, "run_times": ["r²SCAN relaxation of the perfect supercell, in our DFT code (108 atoms): 38 s on 16 vCPUs (AMD EPYC).", "r²SCAN single points at the full cutoff, on the fine mesh with a search for lower electronic states, and on the coarse mesh, in our DFT code, 9 runs (108 to 109 atoms): 34 to 101 s each on one H100.", "single points in PBEsol, RPBE, optB86b-vdW, in our DFT code, 4 runs (108 to 109 atoms): 28 to 103 s each on one H100.", "relaxations of a reference crystal or molecule in each functional, in our DFT code, 8 runs (1 to 8 atoms): 6 to 20 s each on 8 vCPUs (AMD EPYC).", "a search for single sites' forms with the learned potential PET-MAD-S 1.6, which only proposes structures, 2 runs (108 atoms): 54 to 70 s each on 4 vCPUs (AMD EPYC).", "r²SCAN relaxations of one site, in our DFT code, 2 runs (108 atoms): 201 to 371 s each on 8 vCPUs (AMD EPYC 9755).", "a search for forms and paths with the learned potential PET-MAD-S 1.6, which only proposes structures (109 atoms): 4,109 s on 8 vCPUs (AMD EPYC).", "a stretch of the search for the lowest path, which is many r²SCAN relaxations and elastic bands, in our DFT code (109 atoms): 1,515 s on one H100."]}